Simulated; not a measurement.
{"formula": "Cu2S", "space_group": "Imm2", "property": "relaxed structure and formation energy", "method": {"name": "r²SCAN", "program": "dft", "known_error": "On compounds other than oxides and halides in our tests, it missed measured formation enthalpies by 0.06 eV per atom and volumes by 1.6% on average. Its competing phases and elements may have used any of our builds. Put on one zero, their energies agreed within 0.13 meV per atom in nine of ten, but about one magnetic run in fifty ended in another state."}, "notes": ["A learned potential took the relaxation's first steps, and DFT finished it. No distortion of lower symmetry was looked for, except any that an order of spins or orbitals brings, so the crystal may be unstable against one.", "The hull is built from a list of measured and predicted phases of these elements, in the same method. Most of those were relaxed by a learned potential and then loosely by DFT, which in a few left the potential's cell as it was.", "In our tests the cohesive energies of 22 transition metals missed by 0.4 eV per atom on average, and a compound carries its elements' errors in proportion.", "The formation energy is relative to fcc Cu and orthorhombic S₈.", "r²SCAN puts Cu's and Ag's filled d levels too high, so such a compound's gap is typically 0.6 to 1.1 eV too narrow, and can close."], "caution": "Some of these results are doubtful; see the notes after them.", "values": {"formation_energy_eV_per_atom": -0.157, "energy_above_hull_meV_per_atom": 66, "cohesive_energy_eV_per_atom": 3.74, "band_gap_eV": 0.0, "states_at_fermi_level_per_eV_per_atom": 0.005, "unenhanced_sommerfeld_coefficient_mJ_per_K2_per_mol_of_atoms": 0.012, "density_g_per_cm3": 5.81, "volume_Å3_per_atom": 15.17, "magnetic_order": "none", "dimensions_of_bonding": 3, "is_polar": true, "nearest_neighbours_Å": {"Cu–S": 2.22}, "neighbours": {"Cu": "3 S (1 at 2.22 and 2 at 2.34 Å) and 5 Cu (1 at 2.52 and 4 at 2.79 Å)", "S": "6 Cu (2 at 2.22 and 4 at 2.34 Å)"}, "lowest_mixture_of_other_formulas": [{"formula": "Cu3S2", "space_group": "P-42_1m", "share_of_atoms": 0.833, "formation_energy_eV_per_atom": -0.267, "structure_is_by_analogy": true}, {"formula": "Cu", "share_of_atoms": 0.167}], "energy_above_that_mixture_meV_per_atom": 66}, "measured": ["Measured on Cu2S (phase not stated): band gap 1.2 eV (0 K).", "Measured on Cu2S (chalcocite, orthorhombic): band gap 1.2 eV (direct).", "Measured on Cu2S (P21/c): band gap 1.2 eV (indirect).", "Measured on Cu2S (phase not stated): cohesive energy 3.55 eV per atom (heats of formation).", "Measured on Cu2S (chalcocite, P21/c): density 5.8 g/cm³.", "Measured on Cu2S (chalcocite, monoclinic, P21/c): density 5.6 g/cm³.", "Measured on Cu2S (chalcocite, orthorhombic): density 5.6 g/cm³.", "Measured on Cu2S (orthorhombic): formation enthalpy -79.5 kJ/mol (298 K).", "Measured on Cu2S (phase not stated): formation enthalpy -79.5 kJ/mol (298 K).", "Measured on Cu2S (orthorhombic): formation enthalpy -79 kJ/mol, or -0.273 eV/atom.", "Measured on Cu2S (P43212): volume 15.02 Å³/atom (diffraction)."], "structure": {"cell": {"a": 3.683, "b": 6.082, "c": 4.063}, "sites": [["Cu", "4d", 0, 0.2927, 0], ["S", "2a", 0, 0, 0.3259]], "relaxed_in": "r²SCAN", "before_relaxation": {"source": "a calculated one from the Materials Project", "space_group": "Imm2", "cell": {"a": 3.686, "b": 6.123, "c": 4.055}, "sites": [["Cu", "4d", 0, 0.2907, 0], ["S", "2a", 0, 0, 0.3282]]}}, "notes_on_the_results": {"notes": ["The states at the Fermi level are averaged over about 0.1 eV. The mesh of k-points doesn't resolve so few, so they and the Sommerfeld coefficient are only rough.", "Through its 3 S, Cu shares an edge with 1 Cu, and corners with 13 Cu (Cu–S–Cu 75 to 145°).", "Another structure of this formula, one from the Materials Project in space group P2_1/c, lies 47 meV per atom below the crystal. That structure has a formation energy of −0.204 eV per atom and 14.8 Å³ per atom, and is listed with 144 atoms in its primitive cell. On its own mesh of k-points, that structure's gap is 0.6 eV in r²SCAN (a full calculation, which looks between those k-points, may find it up to 1 eV narrower, or closed).", "Another structure of this formula, one from the Materials Project in space group P4_32_12, lies 41 meV per atom below the crystal.", "No moments survive from a start with parallel spins.", "It has no gap, as the valence and conduction bands overlap, by at least 0.06 eV."]}, "run_times": {"relaxation_and_ground_state": ["The learned potential PET-MAD, first guess at the structure, which DFT may not use (3 atoms): 10 s on 4 vCPUs (AMD EPYC).", "r²SCAN single point, 5 runs (3 atoms): from 3 s (245 k-points, light settings) to 10 s (10×10×10 k-mesh) on 4 vCPUs, summing to 28 s.", "r²SCAN relaxation (3 atoms, 384 k-points, 5 steps): 9 s on 4 vCPUs (Intel Xeon).", "r²SCAN single point with band energies, 4 runs (3 atoms, 480 k-points): from 3 s (bands at 33 k-points) to 12 s (bands at 437 k-points) on 4 vCPUs (AMD EPYC), summing to 23 s.", "r²SCAN single point with band energies (3 atoms, 480 k-points, bands at 2,393 k-points): 27 s on 16 vCPUs (Intel Xeon).", "Together these used 12 vCPU-minutes."]}}